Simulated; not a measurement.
{"formula": "Pd4Te3Se2", "space_group": "C2/m", "property": "Bader charges", "method": {"name": "r²SCAN, with Bader's analysis of the density", "program": "our DFT code", "known_error": "In our tests on over 100 crystals, our DFT code's and VASP's mean charges of an element differed by 0.01 e in the median, and by about 0.3 e at most, in perchlorates, where our DFT code's match a calculation with all the electrons."}, "notes": ["Sites are numbered by element in the order of the structure's list, and are given only where an element's atoms differ by 0.05 e or more.", "A Bader charge is not an oxidation state: in a salt it's usually smaller, and in an alloy it also counts how the atoms share the space.", "Our own script averages the atoms' charges, and gives any maximum of the density on a bond between two like atoms of a non-metal or metalloid to those atoms.", "Electrons between the atoms, as in an electride, count as an atom's unless the density has a maximum there.", "The values leave out spin–orbit coupling."], "values": {"mean_charges_e": {"Pd": 0.01, "Te": 0.22, "Se": -0.34}, "charges_of_unlike_sites_e": {"Te1": 0.38, "Te2": 0.14}, "mean_basin_volumes_Å3": {"Pd": 18.1, "Te": 26.1, "Se": 21.7}}, "structure": {"cell": {"a": 12.531, "b": 3.863, "c": 8.617, "beta": 111.68}, "sites": [["Pd", "4i", 0.0238, 0, 0.6858], ["Pd", "4i", 0.3339, 0, 0.8862], ["Te", "2a", 0, 0, 0], ["Te", "4i", 0.3698, 0, 0.6025], ["Se", "4i", 0.3291, 0, 0.1781]], "relaxed_in": "r²SCAN", "starting_structure": "a calculated one from the Alexandria database"}, "ground_state": {"method": "r²SCAN", "program": "our DFT code", "energy_above_hull_meV_per_atom": 75, "magnetic_order": "none"}, "run_times": {"this_property": ["Our DFT code, r²SCAN single point with Bader charges (9 atoms, 480 k-points): 22 s on 16 vCPUs (AMD EPYC)."]}}